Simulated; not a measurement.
{"material": "amorphous SiO₂/largely crystalline HfO₂ with an oxide layer of 75% Gd and 25% Ba", "family": "dipole layers between amorphous silica and largely crystalline hafnia", "design": {"dopant": "Ba", "codopant": "Gd", "share": 75}, "added_cations_1e14_per_cm2": {"Ba": 1.81, "Gd": 5.44}, "method": "Learned potentials made this structure. NEP89 quenched the two films, and PET-MAD relaxed them, and then, with every mass set to 25 u, melted the middle of the stack at 5000 K, held it at 3200 K for 4.5 ps, cooled it to 1400 K in 9 ps and then to 100 K, and relaxed it. r²SCAN in VASP at 420 eV (PAW, Γ point, dipole correction) then relaxed it for up to 12 steps, towards 0.12 eV/Å. Atoms tagged 0 stayed where the potentials put them, and those tagged 2 moved as one body. A threshold shift is the vacuum step of a blank, which is the same stack with a layer of HfO₂, less this stack's. The learned potential is poor for open 4f shells, so it melted Y in place of Gd, and only the DFT relaxation tells the two apart. There Gd is trivalent, with its 4f electrons held in the core, so their levels are left out of the gap. Our DFT code has no PAW file of Eu, Gd or Yb with 4f in the core, so VASP calculated these cells. The undoped ones are our DFT code's.", "check_against_measurements": "This method missed its check: for six elements, differences between mean shifts were 0.32 V off, where 0.25 was allowed and predicting no change gives 0.44. That supports a large change's direction, and not its size. The other quantities are unchecked. No measured shift was compared for Ba. Measured with Gd alone, in other stacks: about −0.35 V from a cap of unknown dose, though +0.11 V without the gate's silicon overlayer (Caraveo-Frescas et al., Applied Physics Letters, 2012).", "limits": "There is no silicon channel, gate metal or fixed charge, and the layer was put at the interface by hand. The potentials have no explicit long-range electrostatics. PET-MAD's energies favour large dipoles more than r²SCAN's do, so it probably exaggerates differences between layers. The slab's free faces can set its gap. The melt's height is fixed by an assumed volume for each oxide, which the added thickness mostly repeats.", "note": "This is one small glass. Its step scatters from glass to glass by 0.6 to 1.2 V, depending on the layer, so only the mean of many is a prediction. A state's shares are of its weight inside VASP's PAW spheres, and another division would give other shares.", "zero_of_the_shifts": "The blank only adds HfO₂ to HfO₂, which should shift nothing, yet its vacuum step lies 0.26 ± 0.05 V from that of the stack with no layer, for an unknown cause. So the zero of these shifts is unsure by about that much, and those from the blank were mostly more negative than the measured ones.", "threshold_shift_of_all_cells_V": {"mean": -0.857, "standard_error": 0.074, "cells": 128, "mean_from_the_stack_with_no_layer": -0.592}, "r2SCAN": {"vacuum_step_hafnia_less_silica_eV": -0.645, "slab_gap_eV": 3.711, "highest_filled_state_shares": {"O": 0.87, "Si": 0.0, "Hf": 0.13, "Gd": 0.01, "Ba": 0.0}, "lowest_empty_state_shares": {"O": 0.12, "Si": 0.0, "Hf": 0.85, "Gd": 0.02, "Ba": 0.0}, "threshold_shift_V": -1.299, "largest_force_left_eV_per_angstrom": 0.108, "dopants": {"Ba": {"effective_coordination_number": 8.45, "oxygen_bond_angstrom": 2.888, "share_of_its_oxygens_on_Si": 0.26, "share_of_its_oxygens_on_Hf": 0.79}, "Gd": {"effective_coordination_number": 5.61, "oxygen_bond_angstrom": 2.295, "share_of_its_oxygens_on_Si": 0.44, "share_of_its_oxygens_on_Hf": 0.7}}, "Si_O_Si_bridges": 43, "oxygens_on_one_Si": 10, "O_O_bonds": 0}, "structure_from_the_learned_potentials": {"cell_angstrom": [10.5, 10.5, 29.0], "elements": "O O O O O Si Si O Si Si Si Si O O O O O O Si O O O Si O Si Si O Si Si O O O O O O Si O O O O Si O O O O Si Si Si O O O Si Si Si O O O O O O O Si O O O Si O O Si Si O O Hf Hf O Hf Hf O Hf O O O O O Hf O O O O Hf O O Hf Hf Hf Hf Hf O Hf O O Hf Hf O O O O O O O O Hf O O Hf O Hf O O O O O Hf O O Hf O O O O O Hf O O O O Hf O Hf O O O Hf O Gd Gd O O Gd O O O O O Gd O Ba Ba O O Gd Gd O", "tags": "1110001010101101001111000100110001011100111010110101001111011100011100002121211222111211111221211111222121112222222222212111111221222111211212221111111111111111111", "positions_angstrom": [[6.942, 0.615, 9.176], [1.078, 7.974, 9.283], [9.623, 5.55, 12.853], [3.056, 2.138, 5.129], [9.836, 2.84, 7.422], [6.588, 8.017, 8.378], [0.081, 5.003, 14.096], [6.633, 6.939, 7.174], [2.679, 8.238, 9.132], [5.746, 5.693, 6.686], [4.739, 6.861, 13.627], [9.728, 3.36, 5.867], [9.002, 10.187, 10.415], [4.857, 0.851, 11.034], [7.892, 8.933, 8.224], [3.097, 9.947, 12.528], [4.562, 0.267, 6.296], [6.863, 2.815, 7.362], [6.845, 6.977, 11.447], [7.504, 5.475, 11.286], [7.394, 1.432, 11.564], [6.542, 7.5, 9.92], [1.737, 2.535, 5.962], [1.404, 1.349, 7.039], [3.181, 6.99, 6.542], [0.603, 6.496, 9.699], [0.522, 5.616, 8.371], [4.098, 9.515, 7.163], [8.798, 0.573, 11.761], [1.018, 8.405, 12.357], [2.936, 9.624, 8.314], [5.341, 8.984, 8.052], [10.031, 4.957, 5.992], [10.039, 1.638, 11.935], [1.696, 6.51, 6.141], [0.137, 2.665, 10.828], [3.229, 8.231, 10.644], [0.13, 6.345, 15.015], [3.284, 7.019, 8.176], [5.412, 4.876, 8.048], [4.189, 0.627, 12.487], [0.452, 1.809, 9.521], [5.47, 6.686, 12.206], [1.871, 3.975, 6.731], [3.691, 4.496, 12.045], [6.883, 3.196, 5.767], [2.16, 4.658, 11.758], [9.079, 5.295, 11.318], [3.531, 8.483, 6.04], [1.545, 3.212, 11.332], [0.426, 2.668, 5.007], [2.602, 8.422, 12.152], [5.512, 3.273, 8.162], [0.095, 1.511, 7.994], [9.667, 6.518, 10.426], [7.752, 7.929, 12.414], [1.63, 5.797, 10.759], [1.541, 4.805, 13.336], [6.562, 4.777, 5.637], [5.407, 0.352, 13.52], [8.909, 10.241, 13.133], [8.337, 10.294, 8.922], [9.449, 0.382, 7.896], [4.343, 6.039, 5.962], [8.344, 2.953, 5.159], [6.239, 1.444, 10.381], [5.727, 2.827, 9.706], [3.242, 7.317, 13.157], [0.892, 5.282, 6.832], [4.426, 1.811, 5.92], [4.299, 2.592, 7.343], [5.72, 2.302, 5.072], [7.423, 1.741, 23.563], [9.403, 9.799, 16.823], [2.17, 0.597, 23.983], [0.242, 4.932, 19.34], [3.922, 1.748, 23.563], [5.829, 9.338, 20.428], [10.392, 1.115, 19.84], [2.167, 5.851, 23.991], [0.419, 3.001, 21.984], [9.17, 8.291, 23.932], [2.334, 4.188, 20.164], [3.085, 0.142, 16.212], [2.246, 3.521, 17.537], [5.674, 0.597, 23.986], [5.94, 10.359, 15.973], [9.076, 4.27, 20.348], [2.915, 1.827, 18.72], [7.36, 3.196, 19.833], [2.38, 2.939, 15.714], [0.417, 5.526, 22.176], [3.918, 7.001, 23.56], [1.258, 7.307, 16.571], [9.17, 9.659, 22.454], [4.102, 3.078, 19.869], [6.355, 10.38, 19.0], [7.022, 3.58, 17.889], [5.829, 4.674, 16.593], [0.398, 2.965, 18.427], [9.168, 5.849, 23.993], [0.419, 1.744, 23.564], [5.671, 9.662, 22.458], [7.719, 9.349, 17.937], [5.67, 5.853, 23.99], [1.941, 9.933, 20.244], [5.859, 6.614, 17.394], [9.23, 1.14, 16.157], [7.422, 0.276, 22.165], [5.669, 3.039, 23.938], [9.171, 3.036, 23.946], [2.169, 9.665, 22.454], [2.166, 8.292, 23.926], [0.419, 8.252, 21.973], [7.42, 6.998, 23.563], [0.419, 0.279, 22.168], [9.169, 4.408, 22.471], [7.429, 2.999, 21.984], [5.666, 8.293, 23.932], [5.437, 8.075, 14.434], [3.92, 8.253, 21.974], [0.421, 9.04, 15.546], [0.53, 8.506, 19.653], [0.454, 0.101, 18.201], [9.39, 5.283, 17.918], [4.598, 1.099, 15.318], [10.131, 3.674, 14.824], [7.424, 8.248, 21.976], [3.919, 5.525, 22.177], [3.022, 7.328, 15.887], [3.923, 0.279, 22.17], [5.67, 4.413, 22.468], [2.172, 3.038, 23.938], [10.051, 7.978, 17.877], [4.575, 9.742, 18.27], [9.556, 9.825, 20.304], [0.418, 7.0, 23.56], [1.005, 6.65, 19.917], [2.666, 10.367, 18.223], [9.168, 0.592, 23.984], [2.139, 8.378, 18.168], [7.422, 5.525, 22.176], [2.167, 4.412, 22.467], [3.922, 3.001, 21.981], [9.838, 8.029, 13.603], [9.0, 3.388, 16.724], [5.654, 4.352, 20.343], [8.557, 1.603, 19.397], [4.741, 8.364, 16.485], [5.758, 1.773, 19.657], [8.39, 8.45, 15.469], [7.613, 5.073, 15.876], [9.57, 3.879, 10.712], [4.848, 5.587, 14.659], [3.597, 3.91, 14.112], [1.512, 5.374, 17.512], [0.84, 1.088, 14.416], [4.06, 6.873, 19.774], [5.199, 2.986, 15.525], [3.491, 1.776, 13.426], [8.132, 6.883, 17.112], [7.01, 9.5, 14.118], [4.164, 4.114, 18.021]]}, "structure_after_r2SCAN": {"cell_angstrom": [10.5, 10.5, 29.0], "elements": "O O O O O Si Si O Si Si Si Si O O O O O O Si O O O Si O Si Si O Si Si O O O O O O Si O O O O Si O O O O Si Si Si O O O Si Si Si O O O O O O O Si O O O Si O O Si Si O O Hf Hf O Hf Hf O Hf O O O O O Hf O O O O Hf O O Hf Hf Hf Hf Hf O Hf O O Hf Hf O O O O O O O O Hf O O Hf O Hf O O O O O Hf O O Hf O O O O O Hf O O O O Hf O Hf O O O Hf O Gd Gd O O Gd O O O O O Gd O Ba Ba O O Gd Gd O", "tags": "1110001010101101001111000100110001011100111010110101001111011100011100002121211222111211111221211111222121112222222222212111111221222111211212221111111111111111111", "positions_angstrom": [[6.949, 0.62, 9.164], [1.057, 7.997, 9.246], [9.599, 5.481, 12.771], [3.056, 2.138, 5.129], [9.836, 2.84, 7.422], [6.588, 8.017, 8.378], [0.06, 4.949, 14.013], [6.633, 6.939, 7.174], [2.664, 8.239, 9.121], [5.746, 5.693, 6.686], [4.727, 6.893, 13.585], [9.728, 3.36, 5.867], [9.004, 10.194, 10.405], [4.875, 0.816, 11.02], [7.892, 8.933, 8.224], [3.086, 9.936, 12.501], [4.562, 0.267, 6.296], [6.863, 2.815, 7.362], [6.824, 6.975, 11.423], [7.463, 5.464, 11.242], [7.391, 1.423, 11.563], [6.529, 7.501, 9.904], [1.737, 2.535, 5.962], [1.404, 1.349, 7.039], [3.181, 6.99, 6.542], [0.573, 6.526, 9.682], [0.522, 5.616, 8.371], [4.098, 9.515, 7.163], [8.807, 0.584, 11.749], [1.0, 8.411, 12.285], [2.936, 9.624, 8.314], [5.341, 8.984, 8.052], [10.031, 4.957, 5.992], [10.034, 1.665, 11.907], [1.696, 6.51, 6.141], [0.124, 2.684, 10.789], [3.224, 8.228, 10.62], [0.077, 6.272, 14.953], [3.284, 7.019, 8.176], [5.412, 4.876, 8.048], [4.164, 0.626, 12.461], [0.464, 1.791, 9.512], [5.44, 6.711, 12.162], [1.871, 3.975, 6.731], [3.689, 4.534, 11.958], [6.883, 3.196, 5.767], [2.156, 4.698, 11.7], [9.037, 5.27, 11.244], [3.531, 8.483, 6.04], [1.521, 3.271, 11.256], [0.426, 2.668, 5.007], [2.583, 8.421, 12.118], [5.512, 3.273, 8.162], [0.095, 1.511, 7.994], [9.626, 6.522, 10.382], [7.726, 7.929, 12.38], [1.606, 5.857, 10.742], [1.532, 4.821, 13.274], [6.562, 4.777, 5.637], [5.345, 0.368, 13.541], [8.934, 10.239, 13.105], [8.339, 10.292, 8.917], [9.449, 0.382, 7.896], [4.343, 6.039, 5.962], [8.344, 2.953, 5.159], [6.242, 1.437, 10.375], [5.727, 2.821, 9.703], [3.221, 7.312, 13.112], [0.892, 5.282, 6.832], [4.426, 1.811, 5.92], [4.299, 2.592, 7.343], [5.72, 2.302, 5.072], [7.441, 1.65, 23.394], [9.427, 9.72, 16.752], [2.188, 0.507, 23.813], [0.258, 4.846, 19.242], [3.94, 1.657, 23.393], [5.907, 9.351, 20.268], [10.357, 1.071, 19.704], [2.185, 5.76, 23.821], [0.437, 2.91, 21.814], [9.188, 8.2, 23.762], [2.35, 4.128, 20.018], [3.061, 0.023, 16.123], [2.247, 3.432, 17.464], [5.692, 0.506, 23.816], [5.891, 10.476, 16.027], [9.082, 4.17, 20.203], [2.919, 1.755, 18.62], [7.358, 3.118, 19.701], [2.472, 2.767, 15.674], [0.435, 5.435, 22.006], [3.935, 6.91, 23.391], [1.203, 7.204, 16.494], [9.188, 9.568, 22.284], [4.133, 2.986, 19.734], [6.348, 10.348, 18.794], [7.014, 3.585, 17.793], [5.825, 4.649, 16.5], [0.404, 2.883, 18.347], [9.185, 5.758, 23.824], [0.437, 1.653, 23.394], [5.689, 9.571, 22.288], [7.717, 9.268, 17.812], [5.687, 5.762, 23.82], [1.968, 9.828, 20.118], [5.776, 6.555, 17.321], [9.208, 1.032, 16.042], [7.44, 0.185, 21.996], [5.687, 2.948, 23.768], [9.188, 2.945, 23.776], [2.187, 9.574, 22.284], [2.184, 8.201, 23.757], [0.437, 8.161, 21.804], [7.438, 6.907, 23.393], [0.437, 0.188, 21.998], [9.187, 4.317, 22.301], [7.447, 2.908, 21.815], [5.684, 8.203, 23.763], [5.399, 8.137, 14.378], [3.938, 8.162, 21.805], [0.407, 8.958, 15.473], [0.546, 8.439, 19.542], [0.467, 0.054, 18.095], [9.423, 5.245, 17.835], [4.516, 1.133, 15.296], [10.159, 3.592, 14.72], [7.442, 8.157, 21.806], [3.937, 5.434, 22.008], [2.943, 7.158, 15.766], [3.941, 0.188, 22.0], [5.688, 4.322, 22.298], [2.189, 2.948, 23.768], [10.059, 7.935, 17.804], [4.529, 9.694, 18.211], [9.571, 9.762, 20.156], [0.436, 6.909, 23.39], [1.036, 6.577, 19.741], [2.651, 10.304, 18.136], [9.186, 0.501, 23.814], [2.141, 8.321, 18.012], [7.44, 5.434, 22.007], [2.185, 4.321, 22.297], [3.939, 2.91, 21.811], [9.79, 7.974, 13.526], [8.988, 3.328, 16.626], [5.667, 4.263, 20.199], [8.536, 1.531, 19.195], [4.593, 8.311, 16.423], [5.762, 1.724, 19.482], [8.391, 8.394, 15.419], [7.599, 5.048, 15.784], [9.525, 3.863, 10.609], [4.884, 5.613, 14.599], [3.595, 3.935, 14.048], [1.509, 5.268, 17.397], [0.859, 0.976, 14.346], [3.936, 6.694, 19.592], [5.22, 2.991, 15.413], [3.437, 1.796, 13.331], [8.08, 6.856, 17.096], [7.021, 9.588, 14.182], [4.154, 4.035, 17.9]]}, "run_times": ["melt and quench of 2 cells with the learned potential PET-MAD, 64 runs (163 atoms): 2,073 to 5,103 s each on 4 vCPUs (AMD EPYC, Intel Xeon).", "r²SCAN relaxation in VASP, 128 runs (163 atoms): 1,079 to 4,768 s each on 16 vCPUs (AMD EPYC, Intel Xeon).", "HSE06 single point in VASP, 4 runs (163 atoms): 1,829 to 2,457 s each on 16 vCPUs (AMD EPYC, Intel Xeon)."]}